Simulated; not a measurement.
{"material": "amorphous Si₉₄Ca₆ oxynitride with 80% N", "nominal_atomic_percent": {"Ca": 2.51, "N": 46.47, "O": 11.62, "Si": 39.4}, "how_its_cells_were_made": "The learned potential PET-MAD-S 1.6 cooled 6 melts of about 100 atoms (starting temperature 3800 to 4200 K) at 84 to 93 K/ps, with its pressure corrected to DFT's, to 45% of their starting temperature, and then to 300 K in a few ps. VASP, in r²SCAN+rVV10 without spin, then relaxed each glass's atoms and volume at 0 K. Springs kept the hot anions from pairing. So fast a quench leaves more disorder than a real glass has, and the composition may really crystallise or unmix.", "cell": "Number 5 of 6. One cell's values scatter about the glass's.", "atoms_in_the_cell": {"Ca": 2, "N": 48, "O": 12, "Si": 41}, "structure": {"method": "A learned potential's quench, last relaxed in r²SCAN+rVV10 by our DFT code.", "cubic_cell_side_angstrom": 10.554, "positions_angstrom": {"Ca": [[7.13, 1.69, 6.08], [9.85, 8.36, 7.97]], "N": [[1.27, 3.65, 8.65], [2.93, 10.25, 6.6], [0.45, 4.96, 6.59], [0.63, 7.54, 1.93], [0.42, 0.53, 8.55], [5.5, 0.39, 2.13], [0.12, 2.16, 2.3], [3.34, 4.24, 6.95], [0.95, 4.69, 1.06], [6.63, 9.92, 10.25], [10.08, 8.88, 4.13], [1.27, 2.16, 6.44], [3.78, 6.27, 5.21], [8.92, 4.78, 8.75], [1.58, 7.83, 7.31], [6.87, 4.04, 0.0], [2.97, 1.91, 8.58], [2.22, 8.35, 4.59], [8.17, 6.92, 7.36], [8.73, 6.86, 2.49], [1.64, 8.52, 10.13], [6.64, 7.54, 5.03], [1.26, 10.06, 2.09], [7.4, 9.98, 4.02], [10.0, 3.43, 4.76], [3.94, 9.85, 9.07], [9.42, 9.06, 0.54], [4.87, 3.71, 4.56], [7.08, 2.6, 8.5], [9.03, 10.06, 6.61], [4.39, 4.24, 9.44], [4.93, 8.07, 3.42], [8.57, 5.65, 4.83], [0.65, 6.08, 3.99], [9.4, 1.12, 4.57], [8.37, 0.5, 9.16], [2.99, 2.03, 2.79], [6.6, 4.99, 2.86], [7.26, 2.24, 3.64], [1.47, 0.46, 4.34], [9.07, 4.03, 2.43], [5.32, 1.6, 9.84], [4.25, 8.61, 0.95], [2.91, 6.38, 2.58], [5.05, 6.03, 0.89], [3.47, 7.0, 9.31], [5.17, 3.14, 1.9], [6.9, 8.47, 1.8]], "O": [[3.27, 0.97, 0.63], [5.83, 0.2, 7.49], [9.26, 2.11, 7.1], [4.42, 8.44, 6.47], [9.49, 2.94, 10.52], [0.55, 6.26, 9.05], [8.17, 6.91, 10.24], [6.1, 5.31, 6.28], [8.14, 0.69, 1.55], [3.65, 1.77, 5.35], [6.14, 6.16, 8.9], [2.2, 3.91, 4.65]], "Si": [[8.23, 5.34, 3.09], [5.93, 4.62, 1.31], [10.3, 3.55, 1.31], [10.17, 2.1, 5.73], [3.37, 8.59, 10.08], [9.31, 2.55, 3.41], [5.72, 9.53, 1.08], [7.45, 6.36, 5.97], [10.17, 5.07, 5.09], [4.41, 9.91, 7.43], [2.4, 6.67, 4.2], [4.93, 7.54, 5.05], [3.42, 2.9, 4.18], [4.75, 5.94, 9.73], [8.29, 10.34, 0.17], [7.79, 6.18, 8.81], [8.31, 7.77, 1.06], [2.52, 8.63, 6.25], [3.06, 3.65, 8.55], [4.32, 7.21, 2.0], [6.66, 8.46, 3.53], [0.62, 8.93, 0.91], [1.35, 5.96, 1.95], [8.98, 10.05, 4.9], [6.06, 3.44, 3.37], [10.14, 7.4, 3.28], [1.28, 1.89, 8.28], [5.79, 3.18, 9.51], [3.79, 0.92, 9.65], [8.24, 3.48, 9.61], [2.33, 0.94, 5.69], [6.62, 0.74, 9.05], [7.07, 0.71, 2.83], [9.46, 0.61, 7.87], [1.8, 3.91, 6.26], [1.44, 1.16, 2.69], [1.15, 9.46, 3.74], [4.32, 1.63, 1.75], [1.81, 7.27, 8.86], [4.58, 4.86, 5.83], [0.04, 4.88, 8.3]]}}, "density": {"method": "The volume that VASP's r²SCAN+rVV10 gave after the learned potential's quench.", "known_error": "It was 4% from the measured density (root mean square) in 45 oxide glasses and dense films.", "g_per_cm3": 2.96}, "thermal_conductivity": {"method": "Calculated by the harmonic theory of Allen and Feldman, in r²SCAN+rVV10 without spin, by our plane-wave PAW DFT code. That relaxed the cell's atoms again at its volume, to 0.003 eV/Å, and found its force constants by perturbation theory, at 500 eV and Γ. They were interpolated to 4×4×4 wavevectors, with the long-ranged forces of the Born charges. A mode's diffusivity sums its couplings to the others by the heat flux, and we gave that sum's delta function a Gaussian's standard deviation of 1.7 meV, which is four spacings of the lower half of the modes. The modes have Bose–Einstein statistics, and the structure is frozen at every temperature. Anharmonicity, the long free paths of sound waves, any electrons' heat and a film's interfaces are left out.", "known_error": "It usually reads low, and it failed its check on films. For about 55 bulk oxide glasses at room temperature, it gave a median 0.8 of the measured value, and 0.65 to 1.1 for eight in ten. About a quarter of those were measured as diffusivities, which we multiplied by our own heat capacities. For 19 oxide and nitride films the median was 0.8 too, but that range was 0.5 to 1.6, and it predicted the changes between one laboratory's films no better than assuming none. In–Zn and In–Ga–Zn oxides read 0.45 to 0.75, and no oxide of Hf or Zr could be checked. Other temperatures are nearly unchecked, and the cold values can be much lower still, as Si₃N₄'s was at 100 K.", "cautions": ["Some of these results are doubtful; see the notes after them."], "at_300_k_w_per_m_k": 1.32, "along_x_y_and_z_at_300_k_w_per_m_k": [1.37, 1.29, 1.29], "by_temperature_w_per_m_k": {"100 K": 0.484, "150 K": 0.782, "200 K": 1.01, "250 K": 1.19, "300 K": 1.32, "400 K": 1.5, "500 K": 1.6, "600 K": 1.67}, "notes_on_the_results": {"cautions": ["In this cell, halving or doubling the Gaussian changes the value at 100 K by 13%."]}}, "dielectric_response": {"method": "Perturbation theory in r²SCAN+rVV10 by our DFT code, on a shifted 2×2×2 mesh, with the ions' part from the harmonic modes at Γ. One soft mode can dominate that part in a cell.", "known_error": "These weren't themselves checked against measurements. In 356 oxide cells both constants were a median 2% above those of a method in VASP, whose static constant erred by about 25% against measured oxides. That one was 1.6 to 1.8 times too high for five of nine films with much La or Zr, and only 0.4 to 0.6 of the four highest measured constants, those of Nb₂O₅, SrTa₂O₆, LaLuO₃ and a bismuth borate.", "electronic_dielectric_constant": 3.77, "static_dielectric_constant": 8.48, "mean_born_charges_e": {"Ca": 2.51, "N": -2.38, "O": -2.05, "Si": 3.26}}, "run_times": ["r²SCAN+rVV10 relaxation, perturbation theory with a field and Allen–Feldman sums in our DFT code (103 atoms): 423 s on 16 vCPUs (AMD EPYC)."]}